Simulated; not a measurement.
{"formula": "MgNi2Sn2", "space_group": "Pmmn", "property": "plasma frequency and Fermi velocity", "method": {"name": "r²SCAN", "program": "The DFT code and BoltzTraP2 26.3.1", "known_error": "In our tests on 28 metals, its plasma frequencies missed the measured ones by 13% in the median and were mostly too high, most of all in the magnets Fe and FeSn, at 1.7 and 2.6 times the measured."}, "notes": ["BoltzTraP2 interpolated the bands from 1331 irreducible k-points. The sums over the Fermi surface are at 300 K, without spin–orbit coupling. The plasma frequency is Drude's, unscreened. All electrons are taken to have one mean free path λ, which isn't calculated. Correlations that make electrons heavier are left out."], "structure": {"origin_choice": 2, "cell": {"a": 4.276, "b": 4.4, "c": 9.139}, "sites": [["Mg", "2a", 0.25, 0.25, 0.1705], ["Ni", "2b", 0.25, 0.75, 0.0093], ["Ni", "2b", 0.25, 0.75, 0.3348], ["Sn", "2a", 0.25, 0.25, 0.4929], ["Sn", "2a", 0.25, 0.25, 0.836]], "relaxed_in": "r²SCAN", "starting_structure": "a calculated one from the Alexandria database"}, "values": {"plasma_frequency_eV": 5.15, "rms_fermi_velocity_1e5_m_per_s": 6.92, "resistivity_times_mean_free_path_1e-16_ohm_m2": 13.4, "lowest_plasma_frequency_eV": 3.68, "highest_plasma_frequency_eV": 5.85, "resistivity_times_mean_free_path_along_best_axis_1e-16_ohm_m2": 10.5, "resistivity_times_mean_free_path_along_worst_axis_1e-16_ohm_m2": 26.4}, "ground_state": {"method": "r²SCAN", "program": "dft", "energy_above_hull_meV_per_atom": 6, "magnetic_order": "none"}, "notes_on_the_results": {"notes": ["The plasma frequency is 5.85 eV along a, 5.63 along b and 3.68 along c, with a root mean square of 5.15. On their own k-mesh, these sums have 0.36 states per eV and atom at the Fermi level.", "The resistivity times λ is 10.5 × 10⁻¹⁶ Ω m² along a, 11.0 along b and 26.4 along c, with a harmonic mean of 13.4."]}, "run_times": {"this_property": ["r²SCAN single point with band energies, 7 runs (10 atoms, 252 k-points): from 9 s (bands at 90 k-points) to 30 s (bands at 1,331 k-points) on 16 vCPUs (AMD EPYC), summing to 2.0 min.", "BoltzTraP2, band interpolation and Boltzmann transport, 4 runs (10 atoms, 6 bands): from 6 s (90 irreducible k-points) to 12 s (1,331 irreducible k-points) on 4 vCPUs (AMD EPYC), summing to 32 s.", "Together these used 34 vCPU-minutes."]}}